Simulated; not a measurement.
{"formula": "Na2TmYTe4", "space_group": "P2/m", "property": "band gap", "method": {"name": "HSE06, without phonons or spin–orbit coupling, but for the values that name the coupling", "program": "our DFT code", "known_error": "In our tests on six semiconductors with 4f electrons in the core, HSE06's gap was narrower than the measured one, mostly an edge of absorption, by 0.35 eV on average and by up to 0.6."}, "notes": ["Real 4f levels can lie within the gap, and absorb light below it.", "Coordinates of k are in the reciprocal axes of the conventional cell.", "The remaining notes are on the crystal's structure and ground state.", "Tm is calculated as trivalent, with its 4f electrons held in the core, so their moment and levels are left out. Its PAW file is pslibrary's, regenerated with an added f projector that was set by agreement with VASP.", "Tm's empty 4f level may really lie below the conduction band, and narrow the gap.", "The ground state's values with spin–orbit coupling are our DFT code's without it, plus the changes that VASP finds in r²SCAN, since our DFT code can't add it with our PAW files that hold 4f electrons in the core."], "caution": "The crystal's structure or ground state is in some doubt; see the notes after the results.", "structure": {"cell": {"a": 7.567, "b": 4.371, "c": 7.84, "beta": 108.76}, "sites": [["Na", "1a", 0, 0, 0], ["Na", "1e", 0.5, 0.5, 0], ["Tm", "1f", 0, 0.5, 0.5], ["Y", "1g", 0.5, 0, 0.5], ["Te", "2m", 0.2412, 0, 0.7329], ["Te", "2n", 0.2519, 0.5, 0.2652]], "relaxed_in": "r²SCAN+rVV10", "starting_structure": "a calculated one from the Alexandria database"}, "values": {"band_gap_eV": 1.83, "gap_type": "direct", "valence_top_at": "Γ", "conduction_bottom_at": "Γ", "least_direct_gap_eV": 1.83, "band_gap_with_spin_orbit_eV": 1.53, "least_direct_gap_with_spin_orbit_eV": 1.53}, "ground_state": {"method": "r²SCAN+rVV10", "program": "our DFT code", "energy_above_hull_meV_per_atom": 1, "band_gap_eV": 1.48, "band_gap_with_spin_orbit_eV": 1.18, "magnetic_order_without_4f_moments": "none"}, "notes_on_the_results": {"notes": ["The conduction bands are as low at the zone-boundary point k = (0.5, 0.5, −0.5), to within 0.01 eV.", "The gap with spin–orbit coupling is HSE06's, less the 0.30 eV that the coupling takes from the gap in VASP's r²SCAN on this structure. That is only an estimate, and may be too wide, since VASP's band edges weren't searched for. The least direct gap with it is estimated in the same way. The coupling can't be added in our DFT code, since our PAW files with 4f electrons in the core are only scalar-relativistic.", "The remaining notes are on the crystal's structure and ground state.", "The ground state's band edges weren't searched for again with spin–orbit coupling, so its gap with that may be too wide."]}, "run_times": {"this_property": ["Our DFT code, HSE06 single point with band energies (8 atoms, 54 k-points, bands at 3 k-points): 86 s on 16 vCPUs (Intel Xeon)."]}}